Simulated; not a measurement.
{"formula": "CsCuScF6", "space_group": "Imma", "property": "relaxed structure and formation energy", "method": {"name": "r²SCAN+U (U = 3 eV on Cu)", "program": "dft", "known_error": "On oxides, oxysalts and halides of mono- and divalent Cu in our tests, each left out of the fit of its elements' energies, it missed measured formation enthalpies by 0.02 eV per atom on average. Its competing phases and elements may have used any of our builds. Put on one zero, their energies agreed within 0.13 meV per atom in nine of ten, but about one magnetic run in fifty ended in another state."}, "notes": ["A learned potential took the relaxation's first steps, and DFT finished it. No distortion of lower symmetry was looked for, except any that an order of spins or orbitals brings, so the crystal may be unstable against one.", "The hull is built from a list of measured and predicted phases of these elements, in the same method. Most of those were relaxed by a learned potential and then loosely by DFT, which in a few left the potential's cell as it was.", "The energies of the metals with a U, and of O₂, F₂ and Cl₂, each have a shift that is fitted to measured formation enthalpies.", "A label such as F1 counts that element's sites, in the structure's order.", "The formation energy is relative to bcc Cs, Cu's fitted energy, hcp Sc (ferromagnetic in r²SCAN, unlike the real metal; the moments lower that metal by about 40 meV per Sc atom) and F₂'s fitted energy.", "Our list of phases has no other structure of this formula, so none was compared.", "In our tests on five chlorides and bromides, the gap in r²SCAN with a U was up to 1.5 eV too narrow. We have tested no fluoride, whose gap may be several eV too narrow.", "r²SCAN+U can choose the wrong magnetic order, or give one to a crystal that really has none."], "caution": "Some of these results are doubtful; see the notes after them.", "structure": {"cell": {"a": 7.162, "b": 7.696, "c": 10.827}, "sites": [["Cs", "4e", 0, 0.25, 0.6004], ["Cu", "4c", 0.25, 0.25, 0.25], ["Sc", "4a", 0, 0, 0], ["F", "4e", 0, 0.25, 0.3063], ["F", "4e", 0, 0.25, 0.935], ["F", "16j", 0.2022, 0.0556, 0.1204]], "relaxed_in": "r²SCAN+U (U = 3 eV on Cu)", "before_relaxation": {"source": "a calculated one from the Materials Project", "space_group": "Imma", "cell": {"a": 7.378, "b": 7.719, "c": 10.915}, "sites": [["Cs", "4e", 0, 0.25, 0.6127], ["Cu", "4c", 0.25, 0.25, 0.25], ["Sc", "4a", 0, 0, 0], ["F", "4e", 0, 0.25, 0.3068], ["F", "4e", 0, 0.25, 0.9366], ["F", "16j", 0.2016, 0.0533, 0.12]]}}, "values": {"formation_energy_eV_per_atom": -3.242, "energy_above_hull_meV_per_atom": 0, "band_gap_eV": 2.97, "gap_is_direct": false, "least_direct_gap_eV": 3.05, "density_g_per_cm3": 3.96, "volume_Å3_per_atom": 16.58, "magnetic_order": "antiferromagnetic", "kind_of_order_is_decided_in_this_method": true, "net_moment_μB_per_formula_unit": 0.0, "dimensions_of_bonding": 3, "is_polar": false, "nearest_neighbours_Å": {"Cu–F": 1.89, "Sc–F": 2.0, "Cs–F": 3.18}, "neighbours": {"Cs": "12 F at 3.18 to 3.62 Å [6 more F at 3.98 to 4.09 Å]", "Cu": "6 F (2 at 1.89 and 4 at 2.08 Å) [CuF₆ octahedron, angles 86 to 94°]", "Sc": "6 F (4 at 2.00 and 2 at 2.05 Å) [ScF₆ octahedron, angles 87 to 93°]", "F1": "2 Cu at 1.89 Å (142° apart) and 1 Cs at 3.18 Å", "F2": "2 Sc at 2.05 Å (140° apart) and 3 Cs (2 at 3.60 and 1 at 3.62 Å)", "F3": "1 Sc at 2.00 Å, 1 Cu at 2.08 Å (Sc–F–Cu 136°) and 2 Cs at 3.18 and 3.54 Å"}, "shortest_distances_of_other_pairs_Å": {"Cu–Cu": 3.58, "Cu–Sc": 3.77, "Sc–Sc": 3.85}, "lowest_mixture_of_other_formulas": [{"formula": "CsCu2F5", "space_group": "P2_1/c", "share_of_atoms": 0.444, "formation_energy_eV_per_atom": -2.2}, {"formula": "CsSc3F10", "space_group": "Pmma", "share_of_atoms": 0.389, "formation_energy_eV_per_atom": -4.139, "structure_is_from": "the Materials Project"}, {"formula": "CsScF4", "space_group": "Pmmn", "share_of_atoms": 0.167, "formation_energy_eV_per_atom": -3.914, "structure_is_by_analogy": true}], "energy_above_that_mixture_meV_per_atom": -2}, "notes_on_the_results": {"notes": ["Through its 6 F, Cu shares corners with 2 Cu (Cu–F–Cu 142°) and 4 Sc. Through its 6 F, Sc shares corners with 4 Cu and 2 Sc (Sc–F–Sc 140°). That count leaves out Cs.", "Occupations of the d shells' natural orbitals, out of 1 for each spin, with U = 3 eV on Cu: Cu, majority 1.00, 0.99 × 4 and minority 1.00 × 3, 0.99, 0.18.", "The electrons with a U may settle in several states, and this is the lowest that a search found in this cell.", "The band gap is indirect, from the zone-boundary point k = (0, 0, 1) to the zone-boundary point k = (0.5, 0, 0.5). The least direct gap lies at a point near k = (0.3, 0, 0.76). Here k is in the reciprocal axes of the conventional cell."]}, "run_times": {"relaxation_and_ground_state": ["The learned potential PET-MAD, first guess at the structure, which DFT may not use (18 atoms): 14 s on 4 vCPUs (AMD EPYC).", "r²SCAN+U single point, 11 runs: from 11 s (18 atoms, 3×3×3 k-mesh, light settings) to 67 s (36 atoms, 16 k-points, spin-polarised, light settings) on 4 vCPUs (Intel Xeon), summing to 5.7 min.", "r²SCAN+U single point, 5 runs (spin-polarised): from 18 s (36 atoms, 16 k-points, light settings) to 42 s (18 atoms, 144 k-points) on 16 vCPUs (Intel Xeon), summing to 2.4 min.", "r²SCAN+U search for the lowest filling of the orbitals, 2 runs (18 atoms, 2×2×2 k-mesh, spin-polarised, light settings): 28 s to 2.4 min each on 4 vCPUs (Intel Xeon).", "r²SCAN+U relaxation (18 atoms, 45 k-points, spin-polarised, 5 steps): 16 s on 16 vCPUs (Intel Xeon).", "r²SCAN+U single point with band energies, 3 runs (18 atoms, 144 k-points, spin-polarised): from 29 s (bands at 57 k-points) to 43 s (bands at 30 k-points) on 16 vCPUs (Intel Xeon), summing to 1.9 min.", "Together these used 1.8 vCPU-hours."]}}